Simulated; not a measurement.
{"formula": "Ga3AlAs4", "space_group": "P-43m", "property": "spin–orbit splittings at the band edges", "method": {"name": "r²SCAN with spin–orbit coupling", "program": "dft", "known_error": "In our tests on 11 semiconductors with no atom heavier than tellurium, r²SCAN's split-off energies were typically 5% under the measured ones (in Carrier and Wei, arXiv:cond-mat/0403409), while its gaps are usually too narrow, and its spin splittings have had only one test against measurement (Sakano et al., arXiv:1205.3005)."}, "notes": ["The bands, and so the gap, were made self-consistent with spin–orbit coupling, with no atom moved.", "The remaining notes are on the crystal's structure and ground state.", "The gap in r²SCAN is typically 20 to 30% too narrow, by our tests."], "values": {"r²SCAN_gap_without_the_coupling_eV": 1.3, "r²SCAN_gap_with_the_coupling_eV": 1.2, "valence_top_at": "Γ", "conduction_bottom_at": "Γ", "valence_split_off_energy_eV": 0.32, "valence_spin_splitting_meV": 0, "conduction_spin_splitting_meV": 0, "conduction_spin_splitting_coefficient_α_eV_Å": "under 0.05"}, "measured": ["Measured on Ga0.75Al0.25As (alloy, F-43m): band gap 1.81 eV (film, 300 K, direct, reflectivity)."], "structure": {"cell": {"a": 5.671}, "sites": [["Ga", "3c", 0, 0.5, 0.5], ["Al", "1a", 0, 0, 0], ["As", "4e", 0.2498, 0.2498, 0.2498]], "relaxed_in": "r²SCAN", "starting_structure": "an ordered model of a disordered alloy, made by putting other elements into a structure from the Materials Project or the Crystallography Open Database and relaxing it with the learned potential PET-OMat"}, "ground_state": {"method": "r²SCAN", "program": "dft", "energy_above_hull_meV_per_atom": 3, "magnetic_order": "none"}, "notes_on_the_results": {"notes": ["Without the coupling, the valence edge at Γ is a threefold level. With it, the edge there is fourfold, counting spins, and a twofold level lies 316 meV lower, which is the split-off energy.", "Without the coupling, the conduction edge isn't a threefold level that lies clear of the other bands, so it gets no split-off energy.", "Spins at the valence edge: the band's two branches lie within 1 meV of each other. At Γ the level is fourfold, or nearly, so no one linear coefficient describes it.", "Spins at the conduction edge: the band's two branches lie within 1 meV of each other. Near Γ they have no splitting that is linear in k, or one with a coefficient under 0.05 eV Å."]}, "run_times": {"this_property": ["r²SCAN+SOC single point with band energies (8 atoms, 54 k-points, with a search for the band edges over many further k-points): 21 s on 16 vCPUs (AMD EPYC)."]}}